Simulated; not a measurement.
{"formula": "LaTa2N4", "space_group": "Cmcm", "property": "band gap", "method": {"name": "HSE06, without phonons or spin–orbit coupling, but for the values that name the coupling", "program": "dft", "known_error": "In our tests HSE06 closed several narrow gaps, of up to 0.3 eV, and an optical one of 0.75 eV. A zero can also be false where the real crystal has a lower symmetry."}, "notes": ["The calculation keeps the crystal's symmetry, so it could miss a gap that needs orbitals or charges to order, or atoms to pair."], "values": {"band_gap_eV": 0.0, "band_gap_with_spin_orbit_eV": 0.0}, "structure": {"cell": {"a": 3.192, "b": 10.326, "c": 10.561}, "sites": [["La", "4c", 0, 0.1163, 0.25], ["Ta", "8f", 0, 0.3707, 0.0651], ["N", "4a", 0, 0, 0], ["N", "4c", 0, 0.4264, 0.25], ["N", "8f", 0, 0.2632, 0.6053]], "relaxed_in": "r²SCAN", "starting_structure": "a calculated one from the Alexandria database"}, "ground_state": {"method": "r²SCAN", "program": "dft", "energy_above_hull_meV_per_atom": 4, "band_gap_eV": 0.0, "band_gap_with_spin_orbit_eV": 0.0, "magnetic_order": "none"}, "notes_on_the_results": {"notes": ["When HSE06 is made self-consistent with spin–orbit coupling, there is still no gap."]}, "run_times": {"this_property": ["HSE06 single point with band energies (14 atoms, 96 k-points, bands at 7 k-points): 2.0 min on 16 vCPUs (AMD EPYC).", "HSE06 single point (14 atoms, 96 k-points): 65 s on 16 vCPUs (AMD EPYC).", "r²SCAN+SOC single point with band energies (14 atoms, 192 k-points, with a search for the band edges over many further k-points): 41 s on 16 vCPUs (AMD EPYC).", "HSE06+SOC single point with band energies (14 atoms, 96 k-points, bands at 3 k-points): 12 min on 32 vCPUs (AMD EPYC).", "Together these used 7.2 vCPU-hours."]}}